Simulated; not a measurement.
{"subject": "a clean grain boundary", "material": "Ir (fcc)", "boundary": "Σ49 (853)[-111] symmetric tilt boundary", "method": "Plane-wave PAW DFT in our DFT code, at 0 K, without vibrations or spin–orbit coupling. The cell is a periodic bicrystal of 122 atoms, with two equivalent boundaries about 12 Å apart. r²SCAN relaxed its atoms (to 0.01 eV/Å, from a shaken start in place of the program's test for saddles) and its third vector, with the other two held at r²SCAN's bulk lattice. The boundary's energy is the bicrystal's excess over the perfect crystal, on the same k-points in the plane. The work of separation is the energy to part one boundary into two faces in the same repeat, so it has no plastic work and no larger reconstruction. The faces are as the cut leaves them, and may keep part of the boundary. r²SCAN relaxed the faces on a coarser mesh, and their energy is on the bicrystal's. The values in PBEsol and RPBE are single points on r²SCAN's structures, scaled evenly to each method's own bulk volume. The bicrystal's mesh has 46 k-points, a Gaussian smearing of 0.15 eV is extrapolated to none, and the smooth cutoff's middle is 570 eV in r²SCAN, 450 eV in PBEsol and 450 eV in RPBE. The search for lower electronic states was on for these energies.", "search": "Potentials only proposed the structures. 616 trials, many with annealing, varied the grains' slide and the boundary's number of atoms, in repeats of up to 2 coincidence cells. Most ran on the learned potential NEP89, and the learned potential PET-MAD ranked the best. The first two searches, which were independent, ended on the same energy. r²SCAN relaxed 4 candidates, and this is the lowest that ended soundly, or the simplest within 0.003 J/m² plus 0.7% of it. The cut is the weakest that the potential found among 113 flat and wavy ones, with the two weakest compared in r²SCAN.", "lab_check": "This sort missed its lab check, of clean boundaries in metals. The median of three of our higher-energy boundaries stood for a polycrystal. The energies were measured hot, and ours are at 0 K. Works of separation are unchecked.", "our_tests": "These are of samples from all our crystals. Of 62 boundaries searched again, about three times as long and from other seeds, 4 fell by 3 to 5% in energy and no other by over 1%. In 30, grains 1.7 times as thick changed the energy by 1.3% on average (at most 6.5%), and the excess volume by 0.03 Å (10% of its mean). Relaxing 13 again, with no symmetry and the program's own tolerances and test for saddles, left 12 within 0.5%, while one grain of the other transformed. On six, VASP's r²SCAN was within 3% of our DFT code's in the work of separation, and in the energy within 4%, or 0.003 J/m² for a twin of 0.02.", "geometry": {"relation": "The upper grain is the lower one turned by 180° about the boundary's normal.", "disorientation_deg": 43.6, "lower_grain's_directions": {"x": "[-111]", "y": "[2 -11 13]"}, "r²SCAN_lattice_constants_A": [3.845, 3.845, 3.845], "in_series": ["symmetric tilt about [-111], at 43.6° (the tilt angle, which is 0° on (110))"]}, "boundary_energy_J_m2": {"r²SCAN": 1.638, "PBEsol": 1.794, "RPBE": 1.506}, "work_of_separation_J_m2": {"r²SCAN": 4.57, "PBEsol": 4.84, "RPBE": 3.69}, "agreement": "The methods agree on the sign of the boundary's energy, and span 18% of r²SCAN's value. The methods agree on the sign of the work of separation, and span 25% of r²SCAN's value.", "r²SCAN_form": {"about": "A bond joins atoms within 3.28 Å. An atom is disturbed if its nearest shells, of twelve or more atoms, lie, as a root mean square, over a tenth of the shortest bond from their places in either grain. A hole's radius is the distance from its middle to the nearest nucleus. Counts are for one boundary.", "excess_volume_A3_per_A2": 0.3, "repeat_in_coincidence_cells": 1, "repeat's_area_A2": 73.2, "the_boundary's_plane_is": "a glide plane", "disturbed_atoms_per_nm2": 35.5, "net_bonds_missing_per_nm2": 24.6, "bonds_cut_in_separation_per_nm2": 32.8, "shortest_distances_A": {"bicrystal": {"Ir–Ir": 2.51}, "bulk": {"Ir–Ir": 2.72}}, "roomiest_hole's_radius_A": {"bicrystal": 2.25, "bulk": 1.92}}, "r²SCAN_sites": {"about": "The 12 most disturbed of the boundary's unlike sites, and then the bulk's.", "columns": ["element", "height_over_the_boundary_A", "in_each_repeat", "bonds", "shortest_bond_A", "mean_bond_A", "voronoi_volume_A3", "bader_charge_e"], "rows": [["Ir", 0.48, 2, 9, 2.51, 2.6, 14.2, -0.03], ["Ir", 0.54, 2, 9, 2.53, 2.63, 14.9, -0.01], ["Ir", 0.57, 2, 10, 2.6, 2.71, 15.6, 0.02], ["Ir", 0.96, 2, 10, 2.53, 2.73, 15.9, 0.01], ["Ir", 0.83, 2, 11, 2.51, 2.77, 15.5, 0.04], ["Ir", 1.34, 2, 11, 2.55, 2.69, 14.3, -0.03], ["Ir", 1.41, 2, 11, 2.61, 2.73, 15.1, -0.04], ["Ir", 1.43, 2, 11, 2.63, 2.76, 15.7, -0.01], ["Ir", 2.11, 2, 11, 2.68, 2.75, 15.7, 0.0], ["Ir", 1.98, 2, 11, 2.67, 2.74, 15.2, 0.0], ["Ir", 1.89, 2, 12, 2.62, 2.76, 14.7, 0.0], ["Ir", 2.45, 2, 11, 2.59, 2.69, 14.5, 0.0], ["Ir", "bulk", null, 12, 2.72, 2.72, 14.2, 0.0]]}, "r²SCAN_other_forms": [{"repeat_in_coincidence_cells": 1, "boundary_energy_J_m2": 1.716, "excess_volume_A3_per_A2": 0.33}, {"repeat_in_coincidence_cells": 2, "boundary_energy_J_m2": 1.765, "excess_volume_A3_per_A2": 0.34}], "r²SCAN_structure": {"about": "The relaxed bicrystal, in Cartesian Å. One boundary lies at z = 12.15, and the other at about 0.", "cell": [[6.66, 0.0, 0.0], [2.22, 10.988, 0.0], [0.0, 0.0, 24.296]], "atoms": ["Ir 4.92 7.40 0.48", "Ir 0.50 0.58 0.54", "Ir 4.96 4.74 0.57", "Ir 2.94 9.07 0.83", "Ir 5.11 2.17 0.96", "Ir 2.81 6.09 1.34", "Ir 7.20 10.26 1.41", "Ir 2.69 3.41 1.43", "Ir 7.16 7.62 1.89", "Ir 2.76 0.80 1.98", "Ir 7.19 4.91 2.11", "Ir 5.00 9.08 2.45", "Ir 0.56 2.25 2.56", "Ir 5.00 6.36 2.81", "Ir 2.77 10.55 2.98", "Ir 4.98 3.69 3.11", "Ir 2.77 7.85 3.37", "Ir 4.98 1.03 3.53", "Ir 2.76 5.14 3.77", "Ir 7.23 9.32 3.95", "Ir 2.77 2.47 4.10", "Ir 7.22 6.60 4.32", "Ir 4.99 10.77 4.54", "Ir 7.20 3.92 4.69", "Ir 5.00 8.06 4.94", "Ir 0.56 1.24 5.11", "Ir 4.99 5.36 5.31", "Ir 2.78 9.52 5.51", "Ir 4.99 2.70 5.68", "Ir 2.78 6.85 5.90", "Ir 4.99 0.00 6.07", "Ir 2.76 4.14 6.25", "Ir 7.22 8.29 6.46", "Ir 2.77 1.47 6.64", "Ir 7.21 5.63 6.83", "Ir 4.99 9.75 7.04", "Ir 7.21 2.93 7.21", "Ir 5.01 7.07 7.45", "Ir 0.56 0.22 7.61", "Ir 4.99 4.39 7.82", "Ir 2.78 8.52 8.05", "Ir 4.98 1.67 8.20", "Ir 2.79 5.85 8.38", "Ir 7.23 9.96 8.61", "Ir 2.78 3.14 8.78", "Ir 7.23 7.30 9.03", "Ir 2.78 0.44 9.17", "Ir 7.21 4.63 9.34", "Ir 4.99 8.74 9.59", "Ir 0.55 1.91 9.70", "Ir 5.02 6.08 10.04", "Ir 2.79 10.19 10.17", "Ir 5.05 3.36 10.26", "Ir 2.86 7.58 10.72", "Ir 5.01 0.72 10.74", "Ir 2.74 4.90 10.81", "Ir 7.10 8.82 11.18", "Ir 2.61 1.92 11.32", "Ir 7.25 6.25 11.58", "Ir 5.05 10.40 11.61", "Ir 7.28 3.59 11.67", "Ir 3.95 3.59 12.63", "Ir 8.38 10.40 12.69", "Ir 3.92 6.25 12.72", "Ir 5.94 1.92 12.98", "Ir 3.77 8.82 13.11", "Ir 6.07 4.90 13.48", "Ir 1.68 0.72 13.56", "Ir 6.19 7.58 13.58", "Ir 1.72 3.36 14.04", "Ir 6.12 10.19 14.13", "Ir 1.69 6.08 14.26", "Ir 3.88 1.91 14.60", "Ir 8.32 8.74 14.71", "Ir 3.88 4.63 14.96", "Ir 6.11 0.44 15.12", "Ir 3.90 7.30 15.26", "Ir 6.11 3.14 15.52", "Ir 3.90 9.96 15.68", "Ir 6.12 5.85 15.92", "Ir 1.65 1.67 16.10", "Ir 6.11 8.52 16.25", "Ir 1.66 4.39 16.47", "Ir 3.89 0.22 16.69", "Ir 1.68 7.07 16.84", "Ir 3.88 2.93 17.09", "Ir 8.32 9.75 17.25", "Ir 3.89 5.63 17.46", "Ir 6.10 1.47 17.65", "Ir 3.89 8.29 17.83", "Ir 6.09 4.14 18.05", "Ir 1.66 0.00 18.22", "Ir 6.11 6.85 18.40", "Ir 1.66 2.70 18.61", "Ir 6.11 9.52 18.79", "Ir 1.66 5.36 18.98", "Ir 3.89 1.24 19.19", "Ir 1.67 8.06 19.35", "Ir 3.87 3.92 19.60", "Ir 8.32 10.77 19.76", "Ir 3.89 6.60 19.97", "Ir 6.10 2.47 20.20", "Ir 3.90 9.32 20.35", "Ir 6.09 5.14 20.53", "Ir 1.65 1.03 20.76", "Ir 6.10 7.85 20.93", "Ir 1.65 3.69 21.18", "Ir 6.10 10.55 21.32", "Ir 1.67 6.36 21.48", "Ir 3.89 2.25 21.74", "Ir 8.33 9.08 21.84", "Ir 3.86 4.91 22.19", "Ir 6.09 0.80 22.32", "Ir 3.83 7.62 22.41", "Ir 6.02 3.41 22.87", "Ir 3.87 10.26 22.89", "Ir 6.14 6.09 22.96", "Ir 1.78 2.17 23.33", "Ir 6.27 9.07 23.47", "Ir 1.63 4.74 23.73", "Ir 3.83 0.58 23.76", "Ir 1.59 7.40 23.81"]}, "run_times": ["search for the boundary's low forms, on the learned potential NEP89 (in LAMMPS) and the learned potential PET-MAD, 2 runs: 476 to 700 s each on 16 vCPUs (AMD EPYC).", "r²SCAN relaxation of the bulk, in our DFT code (1 atoms): 14 s on 16 vCPUs (AMD EPYC).", "r²SCAN relaxation of one form of the boundary, with single points of it and of the perfect crystal, in our DFT code, 3 runs (122 atoms): 830 to 1,262 s each on 16 vCPUs (AMD EPYC).", "r²SCAN relaxation of one form of the boundary, with single points of it and of the perfect crystal, in our DFT code (246 atoms): 1,393 s on 32 vCPUs (AMD EPYC).", "r²SCAN single points of the bicrystal and the perfect crystal, in our DFT code, 3 runs (122 to 246 atoms): 1,767 to 2,151 s each on 32 vCPUs (AMD EPYC).", "search for the weakest cut, on the learned potential PET-MAD (122 atoms): 201 s on 16 vCPUs (AMD EPYC).", "r²SCAN relaxation and single point of the cleaved cell, in our DFT code, 2 runs (122 atoms): 2,967 to 3,300 s each on 32 vCPUs (AMD EPYC, Intel Xeon).", "PBEsol relaxation of the bulk, in our DFT code (1 atoms): 16 s on 16 vCPUs (AMD EPYC).", "PBEsol single points of the bicrystal and the perfect crystal, in our DFT code (122 atoms): 1,872 s on 16 vCPUs (AMD EPYC).", "PBEsol single point of the cleaved cell, in our DFT code (122 atoms): 1,192 s on 32 vCPUs (AMD EPYC).", "RPBE relaxation of the bulk, in our DFT code (1 atoms): 12 s on 16 vCPUs (AMD EPYC).", "RPBE single points of the bicrystal and the perfect crystal, in our DFT code, in which at least one calculation stopped for want of memory: 939 s on 16 vCPUs (AMD EPYC).", "RPBE single points of the bicrystal and the perfect crystal, in our DFT code (122 atoms): 1,166 s on 32 vCPUs (AMD EPYC).", "RPBE single point of the cleaved cell, in our DFT code (122 atoms): 752 s on 32 vCPUs (AMD EPYC).", "r²SCAN single points of the bicrystal and the perfect crystal, in our DFT code, in which at least one calculation stopped for want of memory: 545 s on 32 vCPUs (AMD EPYC)."]}